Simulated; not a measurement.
{"material": "SnS on In₂Se₃-down", "family": "stacked monolayers of unlike semiconductors", "design": {"first": "In2Se3-down", "second": "SnS"}, "what": "The band offsets of one monolayer on another. The barrier for an electron is the second sheet's conduction edge less the first's, and for a hole the first's valence edge less the second's. Where a sheet's two faces are of different elements, the one named last faces the other sheet. A polar sheet's free structure may be given either way up. No sheet's stability was tested. Structures are Cartesian, in Å.", "method": "Each free sheet is relaxed in r²SCAN+rVV10 within its structure type, after a rough relaxation in PBEsol. Its band edges against the vacuum are HSE06's, with r²SCAN's shift by spin–orbit coupling. A slightly strained common cell, relaxed in r²SCAN+rVV10, adds the dipole that joining makes. It stands for a twisted or incommensurate stack, on which the spacing and binding depend. The sheets' mixing of states and screening of each other are left out, as are excitons, and an alloy is one ordered cell. All is in VASP, without spin polarisation.", "check_against_measurements": {"summary": "No barrier for electrons was scored against a measurement in this family. Five between dichalcogenides of Mo, W or Pt were missed by 0.07 eV on average (Baranowski 2017, Li 2021, Catanzaro 2023, Zhao 2024, Zhang 2025). The one that was found for another sheet, from MoS₂ into BN, is converted from two measurements for holes that disagree (Xing 2020, Huberich 2026), and the calculation is 1.3 eV under their mean. The barrier for holes failed its check, mostly through doubtful measurements that it missed by up to 2.8 eV, as from WSe₂ into SnS₂ (Zribi 2019). It was 0.4 to 0.5 eV too small into BN from three dichalcogenides (Ulstrup 2019, Sushko 2020, Magorrian 2022), and 0.4 too large from MoSe₂ into PbI₂ (Xiao 2020). From WS₂ into GaS it is 0.97 eV, against 0.58 for stoichiometric GaS and 0.92 for a sulphur-poor film (Lu 2021). The least change below is a guess from those misses. No binding energy was checked.", "properties": {"barrier for electrons": {"bar": "unchecked", "least_change_taken_as_resolved": "0.6 eV"}}, "failed": {"barrier for holes": "an error in a change of 1.12 eV, against a bar of 0.35 and 1.07 for predicting no change, mostly through three doubtful measurements among nine"}}, "caution": "Some of these results are doubtful; see the notes after them.", "first": {"name": "In2Se3-down", "formula": "In2Se3", "structure_type": "the polar α form, whose octahedral In is nearer the other sheet for up, and whose tetrahedral In for down", "edges_against_the_facing_vacuum_eV": {"r2SCAN": {"valence": -5.31, "conduction": -4.104}, "HSE06": {"valence": -5.556, "conduction": -3.999}, "HSE06_with_spin_orbit_shift": {"valence": -5.501, "conduction": -3.997}}, "edges_in_this_cell's_zone": ["Γ", "Γ"], "gap_eV": 1.504, "least_direct_gap_eV": 1.504, "vacuum_rise_from_far_to_facing_side_eV": -1.433, "before_relaxing": {"symbols": ["Se", "In", "Se", "In", "Se"], "cell": [[4.0348, 0.0, 0.0], [-2.0174, 3.494239, 0.0], [0.0, 0.0, 20.217328]], "positions": [[0.0, 0.0, 7.0], [0.0, 2.329493, 8.199109], [0.0, 2.329493, 10.819109], [2.0174, 1.164746, 12.018218], [0.0, 0.0, 13.217328]]}, "relaxed": {"symbols": ["Se", "In", "Se", "In", "Se"], "cell": [[4.032916, 0.0, 0.0], [-2.016458, 3.492607, 0.0], [0.0, 0.0, 20.744168]], "positions": [[0.0, 0.0, 7.0], [-0.0, 2.328405, 8.237844], [-0.0, 2.328405, 10.748834], [2.016458, 1.164202, 12.42927], [0.0, 0.0, 13.744168]]}}, "second": {"name": "SnS", "formula": "SnS", "structure_type": "puckered, like black phosphorus", "edges_against_the_facing_vacuum_eV": {"r2SCAN": {"valence": -4.925, "conduction": -3.03}, "HSE06": {"valence": -5.128, "conduction": -2.912}, "HSE06_with_spin_orbit_shift": {"valence": -5.123, "conduction": -2.997}}, "edges_in_this_cell's_zone": ["0.56 Å⁻¹ from Γ", "0.66 Å⁻¹ from Γ"], "gap_eV": 2.126, "least_direct_gap_eV": 2.324, "vacuum_rise_from_far_to_facing_side_eV": -0.0, "before_relaxing": {"symbols": ["Sn", "S", "Sn", "S"], "cell": [[4.026, 0.0, 0.0], [0.0, 4.4408, 0.0], [0.0, 0.0, 16.5864]], "positions": [[0.0, 0.177632, 9.5864], [2.013, 2.042768, 9.5864], [2.013, 2.398032, 7.0], [0.0, -0.177632, 7.0]]}, "relaxed": {"symbols": ["Sn", "S", "Sn", "S"], "cell": [[3.966142, 0.0, 0.0], [0.0, 4.347258, 0.0], [0.0, 0.0, 16.953471]], "positions": [[0.0, 0.215361, 9.953471], [1.983071, 1.958268, 9.53263], [1.983071, 2.38899, 7.0], [0.0, 4.131897, 7.420841]]}}, "alignment": "type II, with electrons in In₂Se₃-down and holes in SnS, 1.12 eV apart", "barriers_from_first_into_second_eV": {"electron": 1.005, "hole": -0.383}, "stack": {"principal_strains": [[0.0258, -0.0146], [0.0152, -0.0239]], "spacing_A": 3.415, "rigid_binding_meV_per_A2": 15.03, "rise_of_second_sheet_by_the_dipole_eV": 0.005, "before_relaxing": {"symbols": ["Se", "In", "Se", "In", "Se", "Se", "In", "Se", "In", "Se", "Se", "In", "Se", "In", "Se", "Se", "In", "Se", "In", "Se", "Se", "In", "Se", "In", "Se", "Se", "In", "Se", "In", "Se", "Se", "In", "Se", "In", "Se", "Se", "In", "Se", "In", "Se", "Se", "In", "Se", "In", "Se", "Se", "In", "Se", "In", "Se", "Se", "In", "Se", "In", "Se", "Se", "In", "Se", "In", "Se", "Sn", "S", "Sn", "S", "Sn", "S", "Sn", "S", "Sn", "S", "Sn", "S", "Sn", "S", "Sn", "S", "Sn", "S", "Sn", "S", "Sn", "S", "Sn", "S", "Sn", "S", "Sn", "S", "Sn", "S", "Sn", "S", "Sn", "S", "Sn", "S", "Sn", "S", "Sn", "S"], "cell": [[11.935146, 0.0, 0.0], [-4.158475, 14.315384, 0.0], [0.0, 0.0, 27.513639]], "positions": [[5.832504, 10.736538, 13.744168], [5.862519, 8.35064, 12.506324], [5.862519, 8.35064, 9.995334], [3.85832, 9.54359, 8.314898], [5.832504, 10.736538, 7.0], [7.866718, 7.157692, 13.744168], [7.896733, 4.771794, 12.506324], [7.896733, 4.771794, 9.995334], [5.892535, 5.964744, 8.314898], [7.866718, 7.157692, 7.0], [9.900932, 3.578846, 13.744168], [9.930948, 1.192948, 12.506324], [9.930948, 1.192948, 9.995334], [7.926749, 2.385898, 8.314898], [9.900932, 3.578846, 7.0], [1.854121, 10.736538, 13.744168], [1.884137, 8.35064, 12.506324], [1.884137, 8.35064, 9.995334], [-0.120062, 9.54359, 8.314898], [1.854121, 10.736538, 7.0], [3.888336, 7.157692, 13.744168], [3.918351, 4.771794, 12.506324], [3.918351, 4.771794, 9.995334], [1.914152, 5.964744, 8.314898], [3.888336, 7.157692, 7.0], [5.92255, 3.578846, 13.744168], [5.952565, 1.192948, 12.506324], [5.952565, 1.192948, 9.995334], [3.948367, 2.385898, 8.314898], [5.92255, 3.578846, 7.0], [7.956764, 0.0, 13.744168], [3.828305, 11.929486, 12.506324], [3.828305, 11.929486, 9.995334], [1.824106, 13.122436, 8.314898], [7.956764, 0.0, 7.0], [-2.124261, 10.736538, 13.744168], [-2.094245, 8.35064, 12.506324], [-2.094245, 8.35064, 9.995334], [7.836702, 9.54359, 8.314898], [-2.124261, 10.736538, 7.0], [-0.090046, 7.157692, 13.744168], [-0.060031, 4.771794, 12.506324], [-0.060031, 4.771794, 9.995334], [9.870917, 5.964744, 8.314898], [-0.090046, 7.157692, 7.0], [1.944168, 3.578846, 13.744168], [1.974183, 1.192948, 12.506324], [1.974183, 1.192948, 9.995334], [-0.030015, 2.385898, 8.314898], [1.944168, 3.578846, 7.0], [3.978382, 0.0, 13.744168], [-0.150077, 11.929486, 12.506324], [-0.150077, 11.929486, 9.995334], [-2.154276, 13.122436, 8.314898], [3.978382, 0.0, 7.0], [0.0, 0.0, 13.744168], [7.806687, 11.929486, 12.506324], [7.806687, 11.929486, 9.995334], [5.802488, 13.122436, 8.314898], [0.0, 0.0, 7.0], [5.497276, 11.480472, 17.560168], [5.413306, 8.901066, 17.981009], [5.732214, 8.617395, 20.513639], [8.397093, 8.901066, 20.092798], [8.716001, 8.617395, 17.560168], [8.63203, 6.037989, 17.981009], [8.950938, 5.754318, 20.513639], [-0.319329, 6.037989, 20.092798], [-0.470297, 11.480472, 17.560168], [-0.554267, 8.901066, 17.981009], [-0.235359, 8.617395, 20.513639], [2.42952, 8.901066, 20.092798], [2.748428, 8.617395, 17.560168], [2.664457, 6.037989, 17.981009], [2.983365, 5.754318, 20.513639], [5.648244, 6.037989, 20.092798], [5.967152, 5.754318, 17.560168], [5.883182, 3.174912, 17.981009], [6.20209, 2.891241, 20.513639], [8.866968, 3.174912, 20.092798], [9.185876, 2.891241, 17.560168], [9.101906, 0.311835, 17.981009], [5.262339, 14.343549, 20.513639], [12.085692, 0.311835, 20.092798], [-0.000421, 5.754318, 17.560168], [-0.084392, 3.174912, 17.981009], [0.234516, 2.891241, 20.513639], [2.899395, 3.174912, 20.092798], [3.218303, 2.891241, 17.560168], [3.134333, 0.311835, 17.981009], [-0.705234, 14.343549, 20.513639], [6.118119, 0.311835, 20.092798], [2.278552, 14.343549, 17.560168], [2.194582, 11.764143, 17.981009], [2.51349, 11.480472, 20.513639], [5.178368, 11.764143, 20.092798], [-3.689021, 14.343549, 17.560168], [8.162155, 11.764143, 17.981009], [8.481063, 11.480472, 20.513639], [-0.789205, 11.764143, 20.092798]]}, "relaxed": {"symbols": ["Se", "In", "Se", "In", "Se", "Se", "In", "Se", "In", "Se", "Se", "In", "Se", "In", "Se", "Se", "In", "Se", "In", "Se", "Se", "In", "Se", "In", "Se", "Se", "In", "Se", "In", "Se", "Se", "In", "Se", "In", "Se", "Se", "In", "Se", "In", "Se", "Se", "In", "Se", "In", "Se", "Se", "In", "Se", "In", "Se", "Se", "In", "Se", "In", "Se", "Se", "In", "Se", "In", "Se", "Sn", "S", "Sn", "S", "Sn", "S", "Sn", "S", "Sn", "S", "Sn", "S", "Sn", "S", "Sn", "S", "Sn", "S", "Sn", "S", "Sn", "S", "Sn", "S", "Sn", "S", "Sn", "S", "Sn", "S", "Sn", "S", "Sn", "S", "Sn", "S", "Sn", "S", "Sn", "S"], "cell": [[11.935146, 0.0, 0.0], [-4.158475, 14.315384, 0.0], [0.0, 0.0, 27.12029]], "positions": [[5.836591, 10.70624, 13.717883], [5.871366, 8.357039, 12.499516], [5.861338, 8.33579, 9.983635], [3.853407, 9.525689, 8.307542], [5.834809, 10.745171, 7.003392], [7.864921, 7.136492, 13.741191], [7.897451, 4.792802, 12.504355], [7.893407, 4.761016, 9.989485], [5.89091, 5.952754, 8.311902], [7.871622, 7.169033, 7.002653], [9.91209, 3.574691, 13.713344], [9.931383, 1.219386, 12.487377], [9.925174, 1.188215, 9.97543], [7.920982, 2.369164, 8.307236], [9.902782, 3.589109, 7.000282], [1.847762, 10.729498, 13.750948], [1.894837, 8.382904, 12.50504], [1.885068, 8.346654, 9.988319], [-0.126011, 9.525566, 8.306494], [1.857659, 10.747311, 7.005635], [3.882124, 7.147475, 13.74744], [3.927187, 4.796334, 12.513383], [3.916653, 4.764877, 9.995219], [1.909079, 5.948783, 8.304456], [3.891536, 7.165387, 7.001266], [5.918813, 3.562926, 13.749149], [5.955469, 1.209855, 12.513689], [5.950048, 1.183433, 9.996338], [3.945345, 2.372692, 8.311576], [5.925922, 3.59086, 7.006108], [7.961421, -0.011289, 13.739768], [3.831523, 11.950257, 12.510086], [3.827358, 11.921217, 9.993855], [1.816871, 13.104851, 8.309187], [7.958212, 0.008001, 7.00514], [-2.133391, 10.72268, 13.740522], [-2.090866, 8.375909, 12.500287], [-2.100078, 8.343364, 9.985635], [7.836471, 9.530541, 8.309842], [-2.117891, 10.748695, 7.000671], [-0.092927, 7.159117, 13.726593], [-0.047408, 4.809803, 12.483067], [-0.063124, 4.772616, 9.970586], [9.865787, 5.947629, 8.304887], [-0.086655, 7.170463, 7.00023], [1.924501, 3.577591, 13.730865], [1.988806, 1.221204, 12.50258], [1.97274, 1.188396, 9.986473], [-0.033505, 2.373195, 8.304234], [1.950065, 3.588048, 7.0], [3.969338, -0.009517, 13.751322], [-0.143169, 11.952614, 12.511444], [-0.154433, 11.922904, 9.993981], [-2.156016, 13.107989, 8.30878], [3.982794, 0.012525, 7.004332], [-0.011378, -0.022417, 13.696078], [7.819847, 11.937868, 12.48539], [7.804762, 11.91776, 9.973139], [5.798512, 13.106708, 8.304897], [0.00489, 0.011262, 7.002074], [5.494648, 11.5382, 17.167058], [5.398203, 8.87099, 17.542477], [5.74427, 8.653078, 20.093226], [8.378882, 8.868417, 19.668818], [8.728845, 8.660261, 17.129621], [8.620661, 6.006146, 17.546208], [8.960582, 5.79283, 20.098738], [-0.33424, 6.007743, 19.685222], [-0.443148, 11.517929, 17.130941], [-0.567065, 8.869579, 17.547734], [-0.219747, 8.652421, 20.097646], [2.413395, 8.869831, 19.663403], [2.763948, 8.646753, 17.122273], [2.653823, 6.000565, 17.545741], [2.999035, 5.791033, 20.09471], [5.633655, 6.006337, 19.659506], [5.985955, 5.78518, 17.121956], [5.88195, 3.140332, 17.579413], [6.218325, 2.924307, 20.12029], [8.85343, 3.144139, 19.709228], [9.174426, 2.920436, 17.170371], [9.08833, 0.271342, 17.560235], [9.424889, 0.062035, 20.111225], [0.13377, 0.273899, 19.738506], [0.009721, 5.7729, 17.150445], [-0.105856, 3.128998, 17.551053], [0.245857, 2.926266, 20.102207], [2.879937, 3.143335, 19.68406], [3.255479, 2.917527, 17.154345], [3.134868, 0.271872, 17.573795], [3.472955, 0.059198, 20.113449], [6.105919, 0.280356, 19.681574], [6.440564, 0.063474, 17.139978], [2.190434, 11.733393, 17.561526], [2.527439, 11.513652, 20.108209], [5.166531, 11.726219, 19.712446], [0.485809, 0.079256, 17.201895], [8.147161, 11.729279, 17.542994], [8.49385, 11.512739, 20.092791], [-0.80762, 11.734437, 19.668107]]}}, "notes_on_the_results": {"known_limit": "In In₂Se₃'s name, up and down say only which of its faces meets the other sheet: the one nearer its octahedral In for up, and the one nearer its tetrahedral In for down. So one word means opposite directions of polarisation in the first sheet and in the second, and a stack of one of each has both sheets polarised the same way.", "warnings": ["One barrier is too near zero for this method to settle the type of alignment."]}, "run_times": ["r²SCAN+rVV10 relaxation of a free sheet in VASP, on 8×8 k-points, 2 runs (4 to 5 atoms): 721 to 1,563 s each on 16 vCPUs (AMD EPYC).", "r²SCAN and HSE06 bands of a free sheet in VASP, on 12×12 k-points, 2 runs (4 to 5 atoms): 525 to 526 s each on 16 vCPUs (AMD EPYC, Intel Xeon).", "r²SCAN bands of a free sheet with spin–orbit coupling in VASP, on 24×24 k-points (5 atoms): 746 s on 16 vCPUs (AMD EPYC).", "r²SCAN bands of a free sheet with spin–orbit coupling in VASP, on 36×36 k-points (4 atoms): 2,094 s on 16 vCPUs (AMD EPYC).", "r²SCAN+rVV10 search for the stack's spacing in VASP, on 2×2 k-points (100 atoms): 5,294 s on 60 vCPUs (AMD EPYC).", "r²SCAN+rVV10 relaxation of the stack in VASP, on 2×2 k-points (100 atoms): 2,706 s on 60 vCPUs (AMD EPYC).", "r²SCAN+rVV10 energy and dipole of the stack in VASP, on 2×2 k-points (100 atoms): 1,673 s on 60 vCPUs (Intel Xeon).", "r²SCAN+rVV10 energy and dipole of the stack's lower sheet in VASP, on 2×2 k-points (60 atoms): 1,078 s on 60 vCPUs (AMD EPYC).", "r²SCAN+rVV10 energy and dipole of the stack's upper sheet in VASP, on 2×2 k-points (40 atoms): 765 s on 60 vCPUs (AMD EPYC)."]}